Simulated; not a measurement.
{"formula": "BiCu3S3", "space_group": "P2_12_12_1", "property": "relaxed structure and ground state", "method": {"name": "PBE+D3", "program": "dft", "in_general": "The crystal is relaxed with density functional theory in a plane-wave PAW code, using PBE+D3, with spin. That is PBE, a GGA functional, with the D3(BJ) correction for dispersion forces. DFT starts from a learned potential's guess (PET-MAD or PET-OMat) where that lies near the starting structure, and from the starting structure too where the guess goes far. A few collinear magnetic orders are tried wherever a moment survives, and the relaxation keeps the starting symmetry unless such an order lowers it. All this is at 0 K, for perfectly ordered crystals, without zero-point energy, spin–orbit coupling or a Hubbard U.", "caveats": ["Spin–orbit coupling, which is left out, may narrow or close this gap. In our tests on 266 insulators with bismuth, pooled over methods from PBE and r²SCAN to hybrids and G₀W₀, it took 0.45 eV off the gap in the median, and up to 1.7."]}, "values": {"volume_Å3_per_atom": 17.53, "density_g_per_cm3": 6.71, "formation_energy_eV_per_atom": -0.217, "band_gap_eV": 0.41, "least_direct_gap_eV": 0.78, "magnetic_order": "none"}, "structure": {"cell": {"a": 6.271, "b": 7.466, "c": 10.482}, "sites": [["Bi", "4a", 0.1027, 0.1444, 0.2615], ["Cu", "4a", -0.0133, 0.5555, 0.552], ["Cu", "4a", 0.0078, 0.2149, 0.6084], ["Cu", "4a", 0.1034, 0.3886, 0.9205], ["S", "4a", 0.1205, 0.8128, 0.4259], ["S", "4a", 0.1338, 0.8286, 0.0737], ["S", "4a", 0.1565, 0.5445, 0.741]], "relaxed_in": "PBE+D3", "starting_structure": "a measured one from the Crystallography Open Database", "before_relaxation": {"space_group": "P2_12_12_1", "cell": {"a": 6.716, "b": 7.723, "c": 10.395}, "sites": [["Bi", "4a", 0.1286, 0.1972, 0.256], ["Cu", "4a", 0.0263, 0.5573, 0.5356], ["Cu", "4a", 0.0784, 0.1904, 0.6047], ["Cu", "4a", 0.1376, 0.3518, 0.9017], ["S", "4a", 0.0862, 0.8214, 0.4305], ["S", "4a", 0.0922, 0.8177, 0.0633], ["S", "4a", 0.1092, 0.5542, 0.7462]]}}, "measured": ["Measured at an unlisted temperature: a = 6.716 Å, b = 7.723 Å and c = 10.395 Å (Kocman and Nuffield, Acta Crystallographica B, 1973; COD 9007578). The relaxed volume is 9.0% smaller. In the measured cell, the relaxed fractional coordinates put every atom within 0.52 Å of its measured place."], "notes_on_the_results": {"notes": ["Relaxed BiCu₃S₃: space group P2_12_12_1, 28 atoms in the primitive cell, 17.53 Å³ per atom, 6.71 g/cm³", "Neighbours: Bi has 6 S at 2.66 to 3.13 Å and 1 Cu at 3.07 Å [2 more S at 3.67 to 3.75 Å]. Cu1 has 4 S at 2.25 to 2.51 Å and 2 Cu at 2.57 and 2.61 Å [CuS₄, with angles of 92 to 130°]. Cu2 has 4 S (2 at 2.27, 1 at 2.30 and 1 at 2.98 Å), 2 Cu at 2.55 and 2.61 Å and 1 Bi at 3.07 Å [CuS₄, with angles of 83 to 128°]. Cu3 has 3 S (1 at 2.21, 1 at 2.24 and 1 at 2.29 Å) and 2 Cu at 2.55 and 2.57 Å [CuS₃, with angles of 104, 107 and 147°]. S1 has 4 Cu at 2.21 to 2.51 Å and 2 Bi at 2.72 and 3.02 Å. S2 has 3 Cu (1 at 2.27, 1 at 2.28 and 1 at 2.30 Å) and 2 Bi at 2.66 and 3.08 Å. S3 has 4 Cu (3 at 2.24 to 2.27 and 1 at 2.98 Å) and 2 Bi at 2.78 and 3.13 Å. The shortest Bi–Bi distance is 3.96 Å.", "DFT ends in this structure both from the starting structure and from a learned potential's guess.", "Formation energy: −0.217 eV per atom, from rhombohedral Bi (space group R-3m), fcc Cu (space group Fm-3m) and orthorhombic S₈ (space group Fddd).", "Magnetism: no moments survive from a start with parallel spins.", "Band gap (PBE+D3): 0.41 eV, indirect, from Γ to a point near k = (0.5, 0.11, 0.5). The least direct gap is 0.78 eV, at a point near k = (0.17, 0.4, 0). Spin–orbit coupling, which is left out, may narrow or close this gap. In our tests on 266 insulators with bismuth, pooled over methods from PBE and r²SCAN to hybrids and G₀W₀, it took 0.45 eV off the gap in the median, and up to 1.7. Here k is in the reciprocal axes of the conventional cell."]}, "run_times": {"this_calculation": ["The learned potential PET-MAD, first guess at the structure, which DFT may not use (28 atoms): 15 s on 4 vCPUs (Intel Xeon).", "PBE+D3 single point, 5 runs (28 atoms): from 48 s (90 k-points) to 61 s (24 k-points, spin-polarised) on 4 vCPUs (AMD EPYC), summing to 4.3 min.", "PBE+D3 relaxation, 4 runs (28 atoms): from 10 s (24 k-points, 2 steps) to 93 s (36 k-points, 15 steps) on 16 vCPUs, summing to 3.0 min.", "PBE+D3 single point with band energies, 2 runs (28 atoms, 48 k-points): 36 s (bands at 44 k-points) and 37 s (bands at 72 k-points) on 16 vCPUs.", "PBE+D3 single point with band energies, 3 runs (28 atoms, 48 k-points, bands at 7 k-points): 31 to 34 s each on 4 vCPUs (AMD EPYC), summing to 98 s.", "s-dftd3, D3 dispersion energies at several volumes (28 atoms): 1 s on 4 vCPUs (AMD EPYC).", "Together these used 92 vCPU-minutes."]}}